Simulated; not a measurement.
{"formula": "Ca2Pb", "space_group": "Pnma", "property": "Bader charges", "method": {"name": "r²SCAN, with Bader's analysis of the density", "program": "our DFT code", "known_error": "In our tests on over 100 crystals, our DFT code's and VASP's mean charges of an element differed by 0.01 e in the median, and by about 0.3 e at most, in perchlorates, where our DFT code's match a calculation with all the electrons."}, "notes": ["A Bader charge is not an oxidation state: in a salt it's usually smaller, and in an alloy it also counts how the atoms share the space.", "Our own script averages the atoms' charges, and gives any maximum of the density on a bond between two like atoms of a non-metal or metalloid to those atoms.", "The values leave out spin–orbit coupling.", "The remaining notes are on the crystal's structure and ground state.", "The ground state's two gaps alone don't show whether spin–orbit coupling has inverted the bands.", "Without spin–orbit coupling, the gap in r²SCAN of a compound of Pb, Bi or Po can be far wider than the real one, as it is in PbTe and Bi₂Te₃.", "With spin–orbit coupling a gap in r²SCAN is usually too narrow, unless the bands are inverted, so it needn't be nearer the real one than the gap without."], "values": {"mean_charges_e": {"Ca": 1.32, "Pb": -2.63}, "mean_basin_volumes_Å3": {"Ca": 17.4, "Pb": 63.1}}, "structure": {"cell": {"a": 7.991, "b": 5.111, "c": 9.581}, "sites": [["Ca", "4c", 0.021, 0.25, 0.184], ["Ca", "4c", 0.1575, 0.25, 0.5717], ["Pb", "4c", 0.2507, 0.25, 0.8928]], "relaxed_in": "r²SCAN", "starting_structure": "a calculated one from the Materials Project"}, "ground_state": {"method": "r²SCAN", "program": "our DFT code", "energy_above_hull_meV_per_atom": 0, "magnetic_order": "none"}, "run_times": {"this_property": ["Our DFT code, r²SCAN single point with Bader charges (12 atoms, 108 k-points): 25 s on 4 vCPUs (AMD EPYC)."]}}